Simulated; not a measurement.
{"formula": "RbLaW2O8", "space_group": "C2/m", "property": "point defect", "of": {"defect": "La vacancy"}, "method": {"name": "r²SCAN supercell at one k-point, searched from several starting structures in PBEsol, corrected for its size, and set against HSE06's band edges", "program": "VASP 6.6.1, with our DFT code for the band edges and the permittivity, and pydefect 0.10.1 for the correction", "known_error": "This sort of defect wasn't checked systematically, but donors' levels deeper than 0.1 eV were 0.4 eV from measured ones on average, and anion vacancies' 0.6 eV, and localised holes were up to 0.8 eV too deep; formation energies were 0.5 eV off for Schottky and Frenkel pairs, nearly all in halides, and a like calculation of neutral oxygen vacancies was 0.8 eV off."}, "notes": ["Charges from +3 to −3 were calculated, in a supercell of 96 atoms whose images lie 10.9 Å apart. There, at one mean-value k-point, away from Γ, VASP relaxed 59 defect structures with PBEsol, and then, with r²SCAN, the best at each charge that the defect held. A relaxation stops, often at its first step in the second functional, once it is predicted to gain under 4 meV more in the first or 8 meV in the second, and that gain is counted. One that runs out of steps may have up to 50 meV left. The size correction (after Kumagai and Oba) uses a static permittivity of 12.3 to 14.2 by axis.", "The remaining notes are on the crystal's structure and ground state.", "In a wide-gap oxide of Ti, V, Nb, Ta, Mo or W, the gap in r²SCAN is typically 0 to 15% below the measured edge of absorption, by our tests."], "caution": "Some of these results are doubtful; see the notes after them.", "structure": {"cell": {"a": 10.39, "b": 10.941, "c": 7.682, "beta": 126.03}, "sites": [["Rb", "4i", 0.1853, 0, 0.5322], ["La", "4g", 0, 0.1973, 0], ["W", "4h", 0, 0.3369, 0.5], ["W", "4i", 0.3024, 0, 0.0672], ["O", "4i", 0.0836, 0, 0.9084], ["O", "4i", 0.4859, 0, 0.6547], ["O", "8j", 0.0438, 0.2389, 0.3571], ["O", "8j", 0.1667, 0.3745, 0.0519], ["O", "8j", 0.2154, 0.3743, 0.7307]], "relaxed_in": "r²SCAN", "starting_structure": "a measured one from the Crystallography Open Database"}, "values": {"host_band_gap_eV": 5.2, "stable_charges": [3, 1, -2, -3], "further_charges_may_be_stable": true, "transition_levels": [{"charges": "+3/+1", "above_valence_band_eV": 0.67, "below_conduction_band_eV": 4.53}, {"charges": "+1/-2", "above_valence_band_eV": 1.69, "below_conduction_band_eV": 3.51}, {"charges": "-2/-3", "above_valence_band_eV": 1.72, "below_conduction_band_eV": 3.48, "kind": "hole localised at the defect"}], "formation_energy_with_fermi_level_at_valence_band_top_eV": {"+3": 2.56, "+2": 3.42, "+1": 3.91, "0": 6.12, "-1": 7.59, "-2": 8.97, "-3": 10.68}, "formation_energy_with_fermi_level_in_mid_gap_eV": 2.88, "growth_for_these_energies": {"favours_the_defect": "most", "chemical_potentials_from_elements_at_0_K_eV": {"La": -8.96}, "in_equilibrium_with": ["O₂ gas at 1000 K and 1 bar", "solid Rb₂W₄O₁₃ (structure by analogy)"]}, "opposite_growth": {"chemical_potentials_from_elements_at_0_K_eV": {"La": -4.57}, "in_equilibrium_with": ["elemental W", "solid La₂WO₆ from the Materials Project", "solid Rb₂WO₄ from the Materials Project"], "adds_to_formation_energy_eV": 4.39}, "unpaired_electrons": {"+3": 2, "+1": 2, "-2": 1, "-3": 0}, "capture_of_a_carrier": {"charge_before": -2, "captures": "electron", "zero_phonon_line_eV": 3.48, "relaxation_energy_eV": 1.32, "mean_phonon_energy_meV": 60, "huang_rhys_factor": 22.0, "classical_barrier_to_nonradiative_capture_eV": 0.88, "emission_peak_if_radiative_eV": 2.16, "emission_width_at_300_K_eV": 0.73}}, "ground_state": {"method": "r²SCAN", "program": "our DFT code", "energy_above_hull_meV_per_atom": 0, "magnetic_order": "none"}, "notes_on_the_results": {"notes": ["Aligned by the mean electrostatic potential, HSE06's valence-band top lies 0.72 eV below r²SCAN's, and its conduction-band bottom 0.46 eV above r²SCAN's, whose gap is 4.01 eV with the supercell's settings. These values leave out spin–orbit coupling, which narrows the ground state's gap by 0.08 eV. Unless it is said below, a deep level stays put while those edges move, so its depth changes by that edge's shift.", "The level (+3/+1) takes more than one electron at once (negative U), and there the charge +2 lies 0.19 eV higher. The level (+1/−2) takes more than one electron at once (negative U), and there the charge 0 lies 0.52 eV higher and −1 lies 0.31 eV higher. At the level (−2/−3) the hole is localised on a pair of O that were 2.45 Å apart. Its energy is taken from the orbital that it empties, in the distorted cell with that orbital filled, since r²SCAN would spread it out, and moves with the valence-band top from r²SCAN to HSE06.", "At a charge of −3, its 8 nearest O (at first 2.47 to 2.57 Å away) move about 0.15 Å outwards. At a charge of +1, with two unpaired electrons and 97% of the atoms' spin on two O, one O atom nearby moves 1.1 Å towards the site, and then has 1 O at 1.22 Å, while one other O atom moves 1.0 Å towards the site. At a charge of +3, with two unpaired electrons and 88% of the atoms' spin on four O, its 8 nearest O (at first 2.47 to 2.57 Å away) move by up to 0.2 Å outwards and 0.3 Å inwards, and 4 atoms have between them formed 2 O–O bonds of 1.31 Å. At a charge of −2 the defect has the localised hole. It is shared by two O, which close from 2.45 to 2.19 Å and hold 42% and 39% of its orbital.", "At a charge of −1 it or the atoms near it can rearrange, but the best such structure that was found misses being stable by 0.31 eV where it comes nearest: its 8 nearest O (at first 2.47 to 2.57 Å away) move by up to 0.3 Å outwards and 0.1 Å inwards, and two O have formed a bond of 1.46 Å.", "At a charge of −2 the defect can capture an electron from the conduction-band bottom, which frees 3.48 eV. The atoms then move, by 3.9 amu^½ Å in mass-weighted distance, and give 1.32 eV to phonons, so the emission peaks at 2.16 eV. Of that relaxation, 0.31 eV is the correction for the cell's size, mostly for the ions' polarisation beyond it. The motion and its forces are only those within the cell. By the forces that set off that motion, the phonons' mean energy is 60 meV, and so the Huang–Rhys factor is 22. That makes the band 0.67 eV wide at half its height in the cold, and 0.73 eV at 300 K. The two states' parabolas cross 0.88 eV up, which is the classical barrier to capture without light. Any error in HSE06's gap passes into these energies. Stiff modes rule the phonons' mean energy, so the Huang–Rhys factor is a lower bound. The electron is taken from its band's edge, though by this method it first traps itself in this crystal, by 0.73 eV, which would lower the zero-phonon line by as much. In our tests in GaN, this method's emission peaks were 0.15 to 0.9 eV too low.", "At a charge of +3 at least one starting structure didn't settle, or rearranged the whole cell, and is left out. At a charge of −1 or above, the vacancy's holes can bond the anions around it in many ways. So further starting structures brought those anions together, or moved one towards the empty site. The most promising new structures, if any, were also relaxed in r²SCAN, and count where it finds them clearly lower. A still lower one isn't ruled out.", "With the Fermi level at the valence-band top, W on La's site and a distant vacancy of W together cost 2.4 eV less, so there this vacancy may turn into such a pair. By this method a hole also traps itself in the perfect crystal, by 0.74 eV, so no more than the rest of its depth binds it to the defect.", "O₂ is taken as no richer than at 1000 K and 1 bar, and all else is at 0 K. With the Fermi level less than 1.64 eV below the conduction-band bottom its energy is below zero, so it would form until it had pushed the Fermi level back.", "The size correction reaches 1.8 eV, so the energy at a charge of −3 is less sure. The level (+3/+1) lies inside r²SCAN's own valence band, and would leave the gap if it moved with that edge to HSE06's. By this method, the last hole at a charge of +3 is bound hardly more deeply, if at all, than one that traps itself in the perfect crystal, which gains 0.74 eV with its self-interaction avoided. So it may belong or pass to the host, and that charge may not be stable. Each charge's spin was chosen at a k-point that splits degenerate levels, and in PBEsol unless another came close there, so a higher one may be the true one. Only the nearest neighbours are listed, so longer bonds may be left out. In such a compound of W, HSE06's gap may be too wide as well as too narrow, and the levels' depths err with it. The edges' error also passes into the formation energies of charged states, and of those with a shallow or localised carrier.", "Another form of this crystal is 2 meV per atom lower, so this one may be unstable to a distortion that this supercell can't hold."]}, "run_times": {"this_property": ["Our DFT code, r²SCAN single point (24 atoms, 3×3×3 k-mesh): 12 s on 4 vCPUs (Intel Xeon 6975P-C).", "Our DFT code, HSE06 single point with band energies (24 atoms, 16 k-points, bands at 4 k-points): 57 s on 16 vCPUs (AMD EPYC).", "Our DFT code, r²SCAN single point with band energies (24 atoms, 60 k-points, bands at 4 k-points): 9 s on 16 vCPUs (Intel Xeon).", "Our DFT code, r²SCAN DFPT Γ-point phonons, permittivity and Born charges with their ground state (24 atoms, 3×3×3 k-mesh, further k-points of its own for the field's response): 6 s on one H100 GPU.", "pydefect, finite-size charge corrections, 75 runs: 1 to 5 s each on 4 vCPUs, summing to 3.4 min.", "Its runs, timed or not, include those on the perfect crystal, and any on an element, but not those behind its hull of competing phases."]}}